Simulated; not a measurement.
{"formula": "FeCuP", "space_group": "P4/nmm", "property": "magnetocrystalline anisotropy and orbital moments", "method": {"name": "r²SCAN with spin–orbit coupling, in the projected form, by second variation, summed by tetrahedra", "program": "dft", "known_error": "On 20 ferromagnetic metals in our tests, given their measured structures and orders, it had the measured easy direction for 16 and the anisotropy constant within a factor of two for 10, but another order can reverse its sign. r²SCAN has no unique form for spins that can tilt. On 60 random magnets with small cells, in the DFT code but with smearing, older PAW data and coarser k-meshes, the spin–orbit part in its multicollinear form, which we trust less, differed from the projected form's by a median of 21%, and had the other sign for 6. In the projected form, second variation came within 10% of self-consistent runs for 56 of the 58 of those that had both."}, "notes": ["In the calculated order, spins are opposed in half of the Fe–Fe pairs at 2.55 Å and in all at 3.61 Å. The real crystal's pattern can be another.", "The anisotropy is for 0 K, and includes the dipolar energy. We haven't tested the orbital moments against measurements.", "The remaining notes are on the crystal's structure and ground state.", "r²SCAN puts the magnetic metals Cr, Fe and Co too low in energy beside many of their compounds, so one that has been made can seem unstable, most of all where that element is among its competing phases.", "In square sheets of Fe in tetrahedra, r²SCAN gives moments that are too large, and often a gap. Real crystals with such sheets are mostly metals, with smaller moments or, as in FeSe and LiFeAs, no magnetic order.", "r²SCAN can give a metal moments that are too large, or that the real one lacks, and can choose the wrong order."], "caution": "The crystal's structure or ground state is in some doubt; see the notes after the results.", "structure": {"origin_choice": 2, "cell": {"a": 3.607, "c": 5.548}, "sites": [["Fe", "2a", 0.75, 0.25, 0], ["Cu", "2c", 0.25, 0.25, 0.3516], ["P", "2c", 0.25, 0.25, 0.7591]], "relaxed_in": "r²SCAN", "starting_structure": "a guess, made by putting other elements into a known structure and scaling its cell"}, "values": {"anisotropy_constant_MJ_per_m3": 0.25, "anisotropy_energy_meV_per_magnetic_atom": 0.057, "easy_axis": "[110]", "hard_axis": "[1 −1 0]", "direction_is_clear_of_the_k_point_error": true, "orbital_moments_μB": {"spins along [110]": {"Fe": 0.028}, "spins along c": {"Fe": 0.017}}}, "ground_state": {"method": "r²SCAN", "program": "dft", "energy_above_hull_meV_per_atom": 114, "magnetic_order": "antiferromagnetic"}, "notes_on_the_results": {"notes": ["Spin–orbit coupling is added to the collinear state by second variation. In r²SCAN the spin moments within atomic spheres are Fe ±1.34 μB.", "The easiest direction is [110]. Spins along c cost 0.057 meV per magnetic atom more, and along [1 −1 0], the hardest, 0.120. The barrier between the first two is K = 0.253 MJ/m³, to within about 0.006 from the k-points and how they are summed. The order has less symmetry than the crystal, and these directions are for one of its domains.", "In meV per magnetic atom, the energy along c less that along [110] is made of +0.073 from spin–orbit coupling in second variation with smearing, +0.001 from removing the smearing and −0.017 from the dipolar fields between the atoms (without a sample's shape). Half the change in each element's spin–orbit energy is Fe +0.060, Cu +0.018, P −0.008. That splits what two elements cause together equally between them, and would add up to the first part if second order were exact.", "Orbital moments are means over a site's atoms, projected on orthogonalised (Löwdin) atomic orbitals, in second variation, and positive where parallel to the atom's spin.", "The dipolar part is summed over the spin density of the run without spin–orbit coupling. It leaves out each atom's field on itself, taking an atom to be all the points that lie nearest to it. With touching spheres as the atoms, it would be −0.016 meV per magnetic atom, in place of −0.017.", "In its projected form, r²SCAN sees the spin density only along the direction that is being tested, so a tilt of the spins away from that direction has no exchange field.", "The finest k-mesh has 2,000 points. The directions' energies are summed on it by tetrahedra, which have no smearing but converge more slowly with the k-mesh. The density, the spin and orbital moments and the elements' shares have a Gaussian smearing of 0.1 eV. The PAW data and the cutoff, of 561 eV, are the defaults of the DFT code.", "The remaining notes are on the crystal's structure and ground state.", "In its magnetic order, a distortion strains the crystal by up to 1.3%, which is averaged out in the structure that is given."]}, "run_times": {"this_property": ["r²SCAN single point (12 atoms, 250 k-points, spin-polarised): 43 s on 4 vCPUs (Intel Xeon).", "NumPy and SciPy, dipolar sum over the spin density: 8 s on 4 vCPUs (Intel Xeon).", "r²SCAN single point with force-theorem magnetic anisotropy, continued from the converged state (12 atoms, 250 k-points, 2,000-point k-mesh for the non-self-consistent bands, spin-polarised): 6.0 min on 4 vCPUs (Intel Xeon).", "Together these used 27 vCPU-minutes."]}}